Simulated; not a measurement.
{"property": "adsorption energy", "adsorbate": "Sn(NMe2)4", "adsorbate_name": "tetrakis(dimethylamido)tin", "adsorbate_formula": "C8H24N4Sn", "surface": "a free monolayer of h-BN", "series": ["Adsorption of the compounds M(NMe2)4 on a free monolayer of h-BN, changing the central atom M", "Adsorption of Sn(NMe2)4 on layered materials, changing the material"], "definition": "The energy of the slab with one adsorbate, less those of the relaxed clean slab and the free adsorbate, so that a negative one means binding. It has no zero-point, thermal or spin–orbit term.", "method": "Plane-wave PAW DFT, with a dipole correction and Gaussian smearing of 0.01 eV, extrapolated to none. r²SCAN+rVV10 relaxed the slabs at a cutoff of 570 eV with the Γ point. rev-vdW-DF2, RPBE-D3, HSE06-D3 and ωB97M-V are self-consistent single points on those structures, at 510 eV (570 for ωB97M-V). D3 is the dftd3 library's, with zero damping for RPBE and Becke–Johnson damping for HSE06. The free adsorbate is in a box, at Γ, relaxed from a conformer that the learned potential OrbMol chose. The DFT code's cutoffs are the middle of a smooth edge, and its single points have its search for lower electronic states. The slab's runs have no spin, and that with the adsorbate was tested for a magnetic state.", "slab": "The sheet has the bulk crystal's lattice, and one atom is held so that it can't drift. Its cell has 25 B and 25 N, and one adsorbate on one side, which is 0.74 per nm².", "search": "The learned potential PET-MAD with D3 and another learned potential proposed poses from 240 starts and 48 further moves. DFT took a few steps in 10 trials, and went on to relax 4. The search was for the whole molecule, and didn't look for its reactions, whose products may lie much lower. Starts were put in contact, so a barrier may lie between the gas and a structure here.", "known_errors": "Against 9 measured energies of hydrocarbons, N₂ and CO on graphite or graphene, r²SCAN+rVV10 passed our check. It missed them by 0.01 eV on average (3% of their mean), and changes between like cases by 0.02 eV (7%). The other methods' errors in the energies were 6% in rev-vdW-DF2 and 6% in RPBE-D3. None of those adsorbates had Sn, so this case counts as unchecked. In 76 adsorptions of molecules on silicon and, less often, its oxide and nitride, mostly weak ones, the mean differences from our values corrected to CCSD(T) were 8% (0.05 eV) for r²SCAN+rVV10, 10% for rev-vdW-DF2, 12% for ωB97M-V, 15% for RPBE-D3 and 17% for HSE06-D3. In 70 random cases, two searches that were at least as thorough as this one differed by over 0.05 eV in five (by up to 1.2 eV, or about 50%), and in a sixth only one of them found a minimum with the molecule whole. So a lower structure is missed in a few per cent or more. In 25 cases, 1.3 to 2 times the area moved the energy by 0.02 eV on average (1%), and 0.19 at most. In 27 cases on nine crystalline faces, a slab half as thick again moved it by 0.01 eV on average (1%) and 0.08 at most, but on rutile TiO₂(110) the thickness moved it by up to 0.3 eV (12%).", "adsorption_energy_eV": {"r²SCAN+rVV10": -0.65, "rev-vdW-DF2": -0.61, "RPBE-D3": -0.62, "HSE06-D3": -0.71, "ωB97M-V": -0.8}, "agreement": "The 5 functionals agree on the sign. They span 0.19 eV, or 29% of r²SCAN+rVV10's value.", "log10_of_the_desorption_rate_per_s": {"about": "Only an estimate, which takes the binding energy for the barrier. Its prefactor of 1e16 per second is assumed, and could be off by two or three powers of ten. Each 0.1 eV of error in the energy is about another, and r²SCAN+rVV10 mostly binds too strongly, so the true rate is probably higher, and may lie outside the range. A reaction may come first.", "150 °C": {"r²SCAN+rVV10": 8, "range_over_the_functionals": [6, 9]}, "300 °C": {"r²SCAN+rVV10": 10, "range_over_the_functionals": [9, 11]}}, "in_r²SCAN+rVV10": {"geometry": {"about": "A bond here is a distance within 0.4 Å of the sum of two covalent radii, or 0.3 Å with H.", "binding": "No atom of it is within bonding distance of the surface, and it has no ordinary hydrogen bond.", "pair_that_comes_nearest_to_a_bond_ang": {"adsorbate H to surface B": 2.65}, "height_of_its_lowest_C_over_the_outermost_B_and_N_ang": 3.25, "its_most_changed_bonds_free_and_adsorbed_ang": {"C–H": [[1.091, 1.103], [1.091, 1.103], [1.098, 1.091], [1.098, 1.104]], "Sn–N": [[2.033, 2.043], [2.033, 2.032], [2.033, 2.032], [2.033, 2.032]]}, "largest_move_in_the_slab_but_for_H_ang": {"B": 0.05}, "shortest_distance_to_its_periodic_images_ang": 5.37}, "parts_of_the_energy_eV": {"straining_the_slab": 0.01, "straining_the_adsorbate": 0.14, "between_its_periodic_images_without_the_slab": -0.01, "joining_the_two_in_those_shapes": -0.79}, "rVV10's_term_within_the_whole_eV": -0.53, "bader_charges_e": {"net_on_the_adsorbate's_atoms": 0.01}, "dipole_of_the_free_adsorbate_debye": 0.0, "shift_of_the_vacuum_level_on_adsorption_eV": -0.26, "other_relaxed_structures": [{"binding": "No atom of it is within bonding distance of the surface, and it has no ordinary hydrogen bond.", "energy_from_the_same_zero_eV": -0.62}], "structure": {"about": "In Å, from the slab's nearest atom, with z along the outward normal.", "cell_ang": [[12.503, 0.0, 0.0], [-6.251, 10.828, 0.0], [0.0, 0.0, 24.0]], "adsorbate": ["Sn 1.62 -3.45 4.29", "C 1.87 -1.91 6.89", "N 2.41 -3.00 6.12", "C 2.95 -4.06 6.93", "H 2.67 -1.42 7.47", "H 1.10 -2.23 7.61", "H 1.43 -1.15 6.24", "H 3.35 -4.86 6.31", "H 2.21 -4.51 7.62", "H 3.78 -3.68 7.55", "C -0.79 -4.92 3.25", "N -0.12 -4.48 4.46", "C -1.04 -4.08 5.50", "H -0.06 -5.22 2.50", "H -1.44 -4.15 2.80", "H -1.43 -5.79 3.46", "H -1.67 -4.93 5.79", "H -0.50 -3.75 6.39", "H -1.72 -3.26 5.20", "C 4.30 -4.27 3.31", "N 2.91 -4.68 3.31", "C 2.78 -6.11 3.54", "H 4.40 -3.22 3.02", "H 4.80 -4.40 4.28", "H 4.86 -4.87 2.58", "H 1.73 -6.40 3.60", "H 3.27 -6.45 4.47", "H 3.24 -6.66 2.72", "C 0.05 -1.09 3.41", "N 1.37 -1.68 3.30", "C 2.42 -0.68 3.41", "H -0.72 -1.84 3.28", "H -0.08 -0.33 2.62", "H -0.12 -0.57 4.37", "H 3.40 -1.13 3.26", "H 2.43 -0.16 4.39", "H 2.28 0.09 2.64"], "nearest_atoms_of_the_slab": ["B 0.00 0.00 0.00", "B 2.50 0.00 0.01", "B 5.00 -4.33 -0.01", "B 0.00 -4.33 0.00", "B 3.75 -6.49 -0.02", "N -1.25 -5.05 -0.03", "N 1.25 -5.05 0.00", "N 3.75 -5.05 -0.02", "N 2.50 -7.22 -0.02", "N -1.25 -0.72 0.00", "N 1.25 -0.72 0.01", "N 6.25 -5.05 -0.01", "N 2.50 1.44 0.00", "B -2.50 -4.33 -0.01", "B -1.25 -6.49 -0.01", "N 5.00 -2.89 0.00", "B 1.25 -6.49 -0.01", "N 3.75 -0.72 0.01", "N 0.00 1.44 0.00", "N 0.00 -7.22 0.00", "N -2.50 -2.89 0.01", "B 3.75 -2.17 0.02", "B 1.25 -2.17 0.04", "N 5.00 -7.22 -0.01", "B -1.25 -2.17 0.02", "B 2.50 -4.33 0.02", "B 6.25 -6.50 -0.01", "N 0.00 -2.89 0.03"]}}, "orbital_levels_from_the_vacuum_eV": {"about": "A thin slab's edges differ from a thick crystal's, and may be those of either face. An empty level within 1.2 eV of the vacuum is left out.", "r²SCAN+rVV10": {"clean_slab_over_the_whole_zone": {"highest_filled": -6.03}, "free_adsorbate": {"highest_filled": -4.72}, "clean_slab_on_the_mesh": {"highest_filled": -6.44}, "with_the_adsorbate_on_the_mesh": {"highest_filled": -4.83, "shares_of_those_on_the_adsorbate": [0.99]}}, "HSE06": {"clean_slab_over_the_whole_zone": {"highest_filled": -6.57}, "free_adsorbate": {"highest_filled": -5.41}, "clean_slab_on_the_mesh": {"highest_filled": -7.0}, "with_the_adsorbate_on_the_mesh": {"highest_filled": -5.49, "shares_of_those_on_the_adsorbate": [0.99]}}}, "runs_below": "They are those on the slab with its adsorbate, and any that ran out of memory. The references' had like inputs, and are left out with their warnings. The first steps were stopped after six on purpose, which the DFT code can call a failure.", "run_times": ["run in the DFT code that needed more memory: 44 s on 8 vCPUs (AMD EPYC).", "relaxations with a learned potential, and not DFT (87 atoms): 51 s on one shared H100.", "search for poses with the learned potential PET-MAD-S 1.6.0 and D3 (87 atoms): 1,038 s on 16 vCPUs (AMD EPYC).", "r²SCAN+rVV10 first steps from several poses in the DFT code, 3 runs (87 atoms): 319 to 716 s each on 8 vCPUs (Intel Xeon).", "r²SCAN+rVV10 relaxation, 4 runs (87 atoms): 28 to 89 s each on 8 vCPUs (AMD EPYC, Intel Xeon).", "r²SCAN+rVV10 single point, 2 runs (87 atoms): 88 to 163 s each on 8 vCPUs (AMD EPYC, Intel Xeon).", "rev-vdW-DF2 and RPBE single points (87 atoms): 17 s on 8 vCPUs (AMD EPYC).", "HSE06 single point (87 atoms): 306 s on 8 vCPUs (Intel Xeon).", "ωB97M-V single point (87 atoms): 588 s on 8 vCPUs (AMD EPYC)."]}